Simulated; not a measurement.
{"formula": "Ga2GeSe", "space_group": "I-42d", "property": "point defect", "of": {"defect": "Pr on Ga's site"}, "method": {"name": "HSE06 supercell at one k-point, with the atoms held where r²SCAN left them after a search in PBEsol, and corrected for its size, with the 4f electrons of Pr held in the core, as many as Pr³⁺ has", "program": "VASP 6.6.1, with our DFT code for the band gap and the permittivities, and pydefect 0.10.1 for the correction", "known_error": "This sort of defect wasn't checked systematically, but donors' levels deeper than 0.1 eV were 0.3 eV from measured ones on average, and anion vacancies' 0.5 eV; any level at which the 4f shell of Pr gains or loses an electron is missing, and so is any charge that needs one."}, "notes": ["Charges from +2 to −2 were calculated, in a supercell of 48 atoms whose images lie 10.7 Å apart. There, at one mean-value k-point, away from Γ, VASP relaxed 15 defect structures with PBEsol, and then, with r²SCAN, the best at each charge that the defect held. A relaxation stops, often at its first step in the second functional, once it is predicted to gain under 4 meV more in the first or 8 meV in the second, and that gain is counted. One that runs out of steps may have up to 50 meV left. The size correction (after Kumagai and Oba) uses a static permittivity of 15.5 to 16.4 by axis.", "The 4f electrons of Pr are held in the core, so any band edge, level or trapping that they would bring is left out.", "An electron that might trap itself beside it wasn't sought. This Pr has no valence electron left to give once the defect's charge is 0, so at +2 the further holes are on the host's atoms, some of which may have formed a new bond. Only the nearest neighbours are listed, so longer bonds may be left out."], "caution": "Some of these results are doubtful; see the notes after them.", "values": {"host_band_gap_eV": 1.2, "stable_charges": [2, 1, 0], "transition_levels": [{"charges": "+2/+1", "above_valence_band_eV": 0.36, "below_conduction_band_eV": 0.84}, {"charges": "+1/0", "above_valence_band_eV": 0.37, "below_conduction_band_eV": 0.83}]}, "structure": {"cell": {"a": 5.728, "c": 11.579}, "sites": [["Ga", "8d", 0.2283, 0.25, 0.125], ["Ge", "4a", 0, 0, 0], ["Se", "4b", 0, 0, 0.5]], "relaxed_in": "r²SCAN", "starting_structure": "a calculated one from the Alexandria database"}, "ground_state": {"method": "r²SCAN", "program": "our DFT code", "energy_above_hull_meV_per_atom": 0, "magnetic_order": "none"}, "notes_on_the_results": {"notes": ["VASP then ran HSE06 on three of the defect's structures and on the perfect cell, with the atoms held. Those are the states that were stable in r²SCAN or might become so, and the hybrid hasn't tested any other charge. The valence-band top is the perfect cell's highest level, moved by r²SCAN's step from its k-point to the true top, and the gap of 1.2 eV is HSE06's by our DFT code.", "As the Fermi level rises through the gap, the defect's charge goes from +2 to +1, then 0. (+2/+1) lies 0.36 eV above the valence-band top and 0.84 eV below the conduction-band bottom. (+1/0) lies 0.37 eV above the valence-band top and 0.83 eV below the conduction-band bottom. No negative state was found to be stable in the gap.", "Counting from the valence-band top, the study from r²SCAN's energies, in the same gap, has (+2/+1) at 0.23 eV; (+1/0) at 0.34 eV.", "At a charge of 0, it has 2 Ge at 2.80 to 3.08 Å, 2 Se at 2.80 to 2.83 Å and 2 Ga at 3.34 Å, where Ga had 2 Ge at 2.42 Å and 2 Se at 2.56 Å, and lies 1.2 Å off the site. At a charge of +1, with one unpaired electron and 68% of the atoms' spin on one Ge and one Pr, it has 2 Se at 2.80 to 2.84 Å, 2 Ge at 2.90 to 3.11 Å and 3 Ga at 3.31 to 3.36 Å, where Ga had 2 Ge at 2.42 Å and 2 Se at 2.56 Å, and lies 1.2 Å off the site. At a charge of +2, it has 2 Se at 2.85 to 2.89 Å, 2 Ge at 3.07 Å and 1 Ga at 3.27 Å, where Ga had 2 Ge at 2.42 Å and 2 Se at 2.56 Å, and lies 1.1 Å off the site, and one Ge atom has moved 1.2 Å away from the defect's site.", "The charge +1 is stable by only 0.01 eV, which is within this method's error, so it may not be stable at all.", "The remaining notes are on the crystal's structure and ground state.", "At its size, the gap in r²SCAN is typically 20 to 40% too narrow, by our tests, and can be under half the real one."]}, "run_times": {"this_property": ["Our DFT code, r²SCAN single point (8 atoms, 75 k-points): 15 s on 4 vCPUs (Intel Xeon).", "Our DFT code, HSE06 single point with band energies (8 atoms, 75 k-points, bands at 1 k-point): 26 s on 16 vCPUs (AMD EPYC).", "Our DFT code, r²SCAN single point with band energies (8 atoms, 5×5×5 k-mesh, bands at 4 k-points): 10 s on 4 vCPUs (AMD EPYC).", "Our DFT code, r²SCAN DFPT Γ-point phonons, permittivity and Born charges with their ground state (8 atoms, 147 k-points, further k-points of its own for the field's response): 79 s on 16 vCPUs (AMD EPYC).", "pydefect, finite-size charge corrections, 20 runs: 2 to 3 s each on 4 vCPUs, summing to 56 s.", "Its runs, timed or not, include those on the perfect crystal, and the semilocal search for the defect's structures."]}}